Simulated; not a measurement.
{"formula": "Sc2(SO4)3", "space_group": "R-3c", "property": "effective masses", "method": {"name": "r²SCAN without spin–orbit coupling or phonons, as the bare bands' conductivity masses, averaged over each edge's carriers at 300 K", "program": "The DFT code and BoltzTraP2 26.3.1"}, "notes": ["A carrier's mass is the harmonic mean over directions.", "The distance to the next band is the least at one k-point, among the states within 0.1 eV of the edge.", "Coordinates of k are in the reciprocal axes of the conventional cell.", "The remaining notes are on the crystal's structure and ground state.", "The gap in r²SCAN is typically 20 to 30% too narrow, by our tests."], "caution": "Some of these results are doubtful; see the notes after them.", "structure": {"cell": {"a": 8.791, "c": 22.628}, "sites": [["Sc", "12c", 0, 0, 0.1438], ["S", "18e", 0.2865, 0, 0.25], ["O", "36f", 0.0284, 0.206, 0.9084], ["O", "36f", 0.0286, 0.2055, 0.1974]], "relaxed_in": "r²SCAN", "starting_structure": "a measured one from the Crystallography Open Database"}, "values": {"electron_mass_mₑ": 9.2, "electron_masses_by_direction_mₑ": {"in the ab plane": 12, "along c": 6.2}, "electron_density_of_states_mass_mₑ": 15, "effective_density_of_conduction_states_at_300_K_per_cm3": 1.5e+21, "conduction_bottom_at": "near k = (0.29, 0, 0.19)", "distance_to_the_next_conduction_band_eV": 0.0, "hole_mass_mₑ": 3.7, "hole_masses_by_direction_mₑ": {"in the ab plane": 2.9, "along c": 7.4}, "hole_density_of_states_mass_mₑ": 3.5, "effective_density_of_valence_states_at_300_K_per_cm3": 1.6e+20, "valence_top_at": "Γ", "distance_to_the_next_valence_band_eV": 0.01}, "ground_state": {"method": "r²SCAN", "program": "dft", "energy_above_hull_meV_per_atom": 0, "magnetic_order": "none"}, "notes_on_the_results": {"notes": ["The conduction band comes within 0.02 eV of its bottom at a point near k = (0.2, 0.2, 0) too.", "A check of the slopes at some points suggests that the interpolation makes the electrons about 9% too heavy."], "on_the_method": {"known_error": "We have no test on bands as narrow as its electrons' and holes', whose masses depend strongly on the functional, and whose real carriers often hop as small polarons."}}, "run_times": {"this_property": ["r²SCAN single point with band energies, 5 runs (34 atoms, 25 k-points): from 9 s (bands at 19 k-points) to 69 s (bands at 320 k-points) on 16 vCPUs (AMD EPYC), summing to 3.5 min.", "r²SCAN single point with band energies (34 atoms, 25 k-points, bands at 1 k-point): 10 s on 4 vCPUs (AMD EPYC).", "BoltzTraP2, band interpolation and Boltzmann transport (34 atoms, 22 bands, 292 irreducible k-points): 7 s on 4 vCPUs (AMD EPYC).", "Together these used 57 vCPU-minutes."]}}